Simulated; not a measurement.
{"formula": "WMoO6", "space_group": "P2_1/c", "property": "elastic stiffness", "method": {"name": "r²SCAN, from the stresses under strains of about 1% with the atoms relaxed, at 0 K", "program": "dft", "known_error": "In our tests of r²SCAN on semiconductors and insulators without moments, the bulk modulus was typically 6% from the measured one (167 crystals), and the shear modulus 4%, mostly too high (57)."}, "notes": ["The constants are the independent ones, in Voigt's notation, with x along a and y in the plane of a and b.", "The first three moduli are a polycrystal's, as Hill's means of Reuss's and Voigt's bounds, and they give the sound speeds and the Debye temperature. The hydrostatic bulk modulus is a single crystal's, in the limit of zero pressure. The minimum conductivity is Cahill's estimate of what vibrations alone would carry in the same solid fully disordered, at high temperature, and isn't the crystal's.", "An elastically stable crystal can still have unstable vibrations.", "The values leave out spin–orbit coupling."], "structure": {"cell": {"a": 5.208, "b": 5.319, "c": 9.074, "beta": 125.02}, "sites": [["W", "2a", 0, 0, 0], ["Mo", "2d", 0.5, 0, 0.5], ["O", "4e", 0.1781, 0.2167, 0.4626], ["O", "4e", 0.2476, 0.7171, 0.4626], ["O", "4e", 0.3247, 0.0095, 0.2503]], "relaxed_in": "r²SCAN", "starting_structure": "a calculated one from the Materials Project"}, "values": {"bulk_modulus_GPa": 47.3, "shear_modulus_GPa": 75.7, "young_modulus_GPa": 148, "poisson_ratio": -0.02, "elastically_stable": true, "elastic_constants_GPa": {"C11": 133, "C12": 5.9, "C13": -67.7, "C22": 139, "C23": 31.1, "C33": 239, "C44": 61.6, "C55": 68.0, "C66": 90.7, "C15": -0.9, "C25": -0.4, "C35": 1.7, "C46": -0.8}, "density_g_per_cm3": 6.06, "hydrostatic_bulk_modulus_GPa": 44.6, "bulk_modulus_bounds_GPa": [44.6, 49.9], "shear_modulus_bounds_GPa": [71.3, 80.1], "universal_anisotropy_index": 0.74, "bulk_over_shear_modulus": 0.62, "young_moduli_along_x_y_z_GPa": [112, 133, 196], "linear_compressibilities_along_x_y_z_per_TPa": [10.6, 5.3, 6.51], "longitudinal_sound_speed_km_per_s": 4.94, "transverse_sound_speed_km_per_s": 3.53, "mean_sound_speed_km_per_s": 3.83, "debye_temperature_K": 486, "minimum_lattice_thermal_conductivity_W_per_m_K": 1.2}, "ground_state": {"method": "r²SCAN", "program": "dft", "energy_above_hull_meV_per_atom": 75, "magnetic_order": "none"}, "notes_on_the_results": {"notes": ["The remaining notes are on the crystal's structure and ground state.", "Another structure of this formula, one from our own calculations in space group Pmn2_1, lies 72 meV per atom below the crystal.", "At its size, the gap in r²SCAN is typically 20 to 40% too narrow, by our tests, and can be under half the real one."]}, "run_times": {"this_property": ["r²SCAN relaxation in a fixed cell for the elastic constants, 9 runs (16 atoms, 240 k-points): from 12 s (4 steps) to 40 s (5 steps) on 16 vCPUs (AMD EPYC), summing to 3.6 min.", "r²SCAN single point for the elastic constants (16 atoms, 240 k-points): 11 s on 16 vCPUs (AMD EPYC).", "Together these used 61 vCPU-minutes."]}}